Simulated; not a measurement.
{"material": "ZrTe", "space_group": "Pnma (62)", "method": "Plane-wave PAW DFT in our DFT code, on a perfect, fully ordered crystal, which may really be disordered, or stable only at another pressure or temperature. The main method, r²SCAN, relaxed it at 0 K within its space group, and searched its primitive cell for a lower electronic or magnetic state. Its Fermi surface is in r²SCAN, PBEsol, LAK (the meta-GGA of Lebeda, Aschebrock and Kümmel), HSE06 and r²SCAN with spin–orbit coupling, all from that structure and any moments, with no further search. Spin–orbit coupling is left out unless it's named. The interpolated bands were cut into sheets at a row of energies, for a thermal mean at 295 K, and Chambers's formula was summed over the electrons' semiclassical orbits on them, without magnetic breakdown. Except in any section on phonons, the scattering isn't calculated. Every state is assumed to have either the same mean free path λ or the same relaxation time, whose size then cancels from the weak-field Hall coefficient. In r²SCAN with spin–orbit coupling the sheets are the program's coarser ones, since the run with the usual ones failed. The Hall tensors for assumed scattering in r²SCAN with spin–orbit coupling, at 295 K, and any bands' parts of them, come instead from further runs, in which our own code summed the weak-field limit of Chambers's formula over the sheets' triangles, with no orbits. Those sheets were cut at the usual accuracy, though in r²SCAN with spin–orbit coupling without the program's optional refinement.", "definitions": "The Hall tensor R is that of E = (R B) × J, and is negative for electrons. Its mean is a third of its trace. The Hall density is 1/|eR|, from that mean, and counts the carriers only for a single round pocket. ρλ is the resistivity times an equal path, and its mean is that of the mean conductivity. The Hall mobility is the size of the mean R over the mean resistivity, so in an anisotropic metal it mixes directions. It's left out where the anisotropy is extreme, or puts it above the mobility for every choice of axes. The ballistic conductance is per area of the named plane. x lies along a, y in the plane of a and b, and z at right angles to both.", "tests": "Our tests, as shares of a Hall tensor's largest component (or of 0.5e-10 m³/C, if that is more), for assumed scattering: in the main method, finer meshes and sheets moved about 4,000 metals' tensors at 0 K by a median 0.3%, about one in 100 by over 10%, and the worst by 56%. Our own sum over the triangles stands in for the orbits where the usual sheets failed, where ρλ differs over tenfold between directions, or where the tensors at 0 and 295 K lie very far apart. In PBEsol, VASP with BoltzTraP2 repeated 131 cells of up to 8 atoms within a median 2.5% for equal paths and 5% for equal times, though a tenth were over about 20% off, and the worst 73%. The finer settings moved the mean transverse magnetoresistance at 100 T nm by a median 0.3% of itself and up to 20%, where it's over 0.001%. HSE06's k-mesh is twice as coarse as the others', and neither it nor the phonons' meshes were tested.", "lab_check": "Our Hall coefficients missed their lab check, which was fixed beforehand for equal paths. In 15 nonmagnetic compounds at room temperature, two of them silicides and none an aluminide, the main method's differed from the measured ones by a median 59%, with one sign wrong, and 5 of 14 elements' signs were wrong too. For equal times the compounds' differed by 57%, with no sign wrong. With the phonons' own scattering they differed by 39%, with no sign wrong, in the 14 that gave a value. Most of the measurements are of films or were read off figures, and three doubtful ones were left out. Other studies of three of our worst misses, which we looked for only afterwards, differ from those used by up to tenfold and lie nearer to ours, so these figures may overstate our errors up to twofold.", "series": ["The Te–Zr system: Hall coefficients", "Crystals in Pnma with 4 Zr and 4 X in the primitive cell: Hall coefficients"], "with_the_phonons'_scattering": "Its phonons weren't calculated, so its stability is unchecked too.", "Hall_coefficient_at_295_K_for_assumed_scattering_1e-10_m3_C": {"r²SCAN": {"equal_mean_free_paths": {"field along a": -18.3, "field along b": 9.75, "field along c": -26.0, "mean": -11.5}, "equal_relaxation_times": {"field along a": -15.4, "field along b": 16.3, "field along c": -14.8, "mean": -4.66}}, "PBEsol": {"equal_mean_free_paths": {"field along a": -18.9, "field along b": 7.63, "field along c": -19.2, "mean": -10.2}, "equal_relaxation_times": {"field along a": -17.0, "field along b": 10.6, "field along c": -14.8, "mean": -7.09}}, "LAK": {"equal_mean_free_paths": {"field along a": -17.7, "field along b": 10.5, "field along c": -27.6, "mean": -11.6}, "equal_relaxation_times": {"field along a": -14.3, "field along b": 17.3, "field along c": -13.6, "mean": -3.53}}, "HSE06": {"equal_mean_free_paths": {"field along a": -23.8, "field along b": 14.7, "field along c": -30.3, "mean": -13.1}, "equal_relaxation_times": {"field along a": -14.3, "field along b": 23.3, "field along c": -16.2, "mean": -2.42}}, "r²SCAN with spin–orbit coupling": {"equal_mean_free_paths": {"field along a": -20.1, "field along b": 9.85, "field along c": -27.9, "mean": -12.7}, "equal_relaxation_times": {"field along a": -16.8, "field along b": 15.9, "field along c": -18.0, "mean": -6.3}}}, "its_mean_for_equal_paths": {"sign": "All 5 methods with a value have it negative, though they share that assumption.", "range_across_methods_1e-10_m3_C": 2.9, "as_percent_of_their_mean_size": 25.0}, "from_that_mean": {"r²SCAN": {"sign": "as of electrons", "Hall_density_1e22_per_cm3": 0.543, "Hall_density_per_atom": 0.135, "Hall_mobility_for_each_nm_of_path_cm2_V_s": 2.77}, "PBEsol": {"sign": "as of electrons", "Hall_density_1e22_per_cm3": 0.614, "Hall_density_per_atom": 0.152, "Hall_mobility_for_each_nm_of_path_cm2_V_s": 2.79}, "LAK": {"sign": "as of electrons", "Hall_density_1e22_per_cm3": 0.538, "Hall_density_per_atom": 0.133, "Hall_mobility_for_each_nm_of_path_cm2_V_s": 2.71}, "HSE06": {"sign": "as of electrons", "Hall_density_1e22_per_cm3": 0.476, "Hall_density_per_atom": 0.118, "Hall_mobility_for_each_nm_of_path_cm2_V_s": 2.86}, "r²SCAN with spin–orbit coupling": {"sign": "as of electrons", "Hall_density_1e22_per_cm3": 0.492, "Hall_density_per_atom": 0.122, "Hall_mobility_for_each_nm_of_path_cm2_V_s": 2.98}}, "by_band_in_r²SCAN_for_equal_paths": {"about": "The bands near the Fermi level, upwards in energy, but for those with next to no part. Two that a screw axis sticks together on a face of the zone count as one.", "bands": [{"percent_of_the_conductivity": 38.4, "part_of_the_mean_Hall_coefficient_1e-10_m3_C": 13.6}, {"percent_of_the_conductivity": 61.6, "part_of_the_mean_Hall_coefficient_1e-10_m3_C": -25.1}]}, "magnetoresistance": {"about": "The rise of the resistivity in a field, in % and to no finer than 0.001, for equal paths. It depends only on the field times the path. A mean is over fields and currents along x, y and z. These values have no lab check.", "transverse_mean": {"r²SCAN": {"100 T nm": 2.0, "1000 T nm": 84.0}, "PBEsol": {"100 T nm": 2.3, "1000 T nm": 74.0}, "LAK": {"100 T nm": 2.1, "1000 T nm": 88.0}, "HSE06": {"100 T nm": 2.1, "1000 T nm": 88.0}, "r²SCAN with spin–orbit coupling": {"100 T nm": 3.0, "1000 T nm": 92.0}}, "longitudinal_mean": {"r²SCAN": {"100 T nm": 1.0, "1000 T nm": 26.0}, "PBEsol": {"100 T nm": 1.1, "1000 T nm": 27.0}, "LAK": {"100 T nm": 1.0, "1000 T nm": 25.0}, "HSE06": {"100 T nm": 1.1, "1000 T nm": 29.0}, "r²SCAN with spin–orbit coupling": {"100 T nm": 0.91, "1000 T nm": 20.0}}, "in_r²SCAN_at_100_T_nm": {"field along x": {"current along x": 1.1, "current along y": 2.1, "current along z": 2.8}, "field along y": {"current along x": 0.86, "current along y": 0.45, "current along z": 1.4}, "field along z": {"current along x": 2.3, "current along y": 2.8, "current along z": 1.5}}}, "Fermi_surface": {"r²SCAN": {"rho_lambda_1e-16_ohm_m2": {"along a": 40.4, "along b": 33.4, "along c": 57.3, "mean": 41.6}, "mean_speed_1e5_m_s": 3.4, "ballistic_conductance_1e15_S_m2": {"(001)": 0.147, "(100)": 0.182, "(010)": 0.203, "(110)": 0.203, "(101)": 0.162, "(011)": 0.193, "(111)": 0.194}}, "PBEsol": {"rho_lambda_1e-16_ohm_m2": {"along a": 39.6, "along b": 29.4, "along c": 43.6, "mean": 36.5}, "mean_speed_1e5_m_s": 3.31, "ballistic_conductance_1e15_S_m2": {"(001)": 0.181, "(100)": 0.189, "(010)": 0.229, "(110)": 0.229, "(101)": 0.185, "(011)": 0.222, "(111)": 0.222}}, "LAK": {"rho_lambda_1e-16_ohm_m2": {"along a": 40.8, "along b": 34.3, "along c": 60.7, "mean": 42.7}, "mean_speed_1e5_m_s": 3.45, "ballistic_conductance_1e15_S_m2": {"(001)": 0.14, "(100)": 0.18, "(010)": 0.197, "(110)": 0.198, "(101)": 0.157, "(011)": 0.188, "(111)": 0.189}}, "HSE06": {"rho_lambda_1e-16_ohm_m2": {"along a": 46.2, "along b": 34.6, "along c": 67.8, "mean": 45.9}, "mean_speed_1e5_m_s": 3.65, "ballistic_conductance_1e15_S_m2": {"(001)": 0.13, "(100)": 0.16, "(010)": 0.191, "(110)": 0.19, "(101)": 0.142, "(011)": 0.179, "(111)": 0.18}}, "r²SCAN with spin–orbit coupling": {"rho_lambda_1e-16_ohm_m2": {"along a": 41.9, "along b": 33.9, "along c": 58.7, "mean": 42.6}, "mean_speed_1e5_m_s": 3.32, "ballistic_conductance_1e15_S_m2": {"(001)": 0.143, "(100)": 0.176, "(010)": 0.199, "(110)": 0.199, "(101)": 0.157, "(011)": 0.189, "(111)": 0.19}}}, "at_0_K": {"Hall_coefficient_1e-10_m3_C": {"r²SCAN": {"equal_mean_free_paths": {"field along a": -17.1, "field along b": 10.2, "field along c": -28.7, "mean": -11.9}, "equal_relaxation_times": {"field along a": -18.9, "field along b": 16.4, "field along c": -17.1, "mean": -6.54}}, "LAK": {"equal_mean_free_paths": {"field along a": -17.8, "field along b": 11.1, "field along c": -30.7, "mean": -12.4}, "equal_relaxation_times": {"field along a": -17.7, "field along b": 17.2, "field along c": -16.0, "mean": -5.49}}, "HSE06": {"equal_mean_free_paths": {"field along a": -25.5, "field along b": 14.3, "field along c": -31.8, "mean": -14.3}, "equal_relaxation_times": {"field along a": -18.6, "field along b": 24.9, "field along c": -18.4, "mean": -4.02}}, "r²SCAN with spin–orbit coupling": {"equal_mean_free_paths": {"field along a": -22.9, "field along b": 9.6, "field along c": -35.3, "mean": -16.2}, "equal_relaxation_times": {"field along a": -21.1, "field along b": 16.1, "field along c": -22.9, "mean": -9.28}}}, "largest_change_of_a_component_with_finer_meshes_and_sheets_in_r²SCAN": {"equal_mean_free_paths": {"1e-10_m3_C": 0.016, "percent_of_the_largest_component": 0.1}, "equal_relaxation_times": {"1e-10_m3_C": 0.024, "percent_of_the_largest_component": 0.1}}}, "copper_calculated_likewise": {"Hall_coefficient_at_295_K_1e-10_m3_C": {"with_the_phonons'_scattering": {"r²SCAN": -0.399, "PBEsol": -0.389, "RPBE": -0.477}, "equal_mean_free_paths": {"r²SCAN": -0.357, "PBEsol": -0.358, "LAK": -0.35, "HSE06": -0.375}, "equal_relaxation_times": {"r²SCAN": -0.452, "PBEsol": -0.453, "LAK": -0.444, "HSE06": -0.472}}, "transverse_magnetoresistance_at_100_T_nm_percent": {"r²SCAN": 0.027, "PBEsol": 0.027, "LAK": 0.027, "HSE06": 0.028}}, "structure_in_r²SCAN": {"conventional_cell": {"lengths_A": [7.4274, 3.8154, 6.999], "angles_deg": [90.0, 90.0, 90.0]}, "primitive_vectors_A": [[7.4274, 0.0, 0.0], [0.0, 3.8154, 0.0], [0.0, 0.0, 6.999]], "fractional_sites": [["Zr", 0.0076, 0.25, 0.1875], ["Zr", 0.4924, 0.75, 0.6875], ["Zr", 0.9924, 0.75, 0.8125], ["Zr", 0.5076, 0.25, 0.3125], ["Te", 0.2085, 0.25, 0.5754], ["Te", 0.2915, 0.75, 0.0754], ["Te", 0.7915, 0.75, 0.4246], ["Te", 0.7085, 0.25, 0.9246]]}, "run_times": ["r²SCAN relaxation of the crystal, with a search for lower electronic states, in our DFT code (8 atoms): 279 s on 32 vCPUs (Intel Xeon).", "r²SCAN Fermi sheets at 295 K, with their orbits in a magnetic field, in our DFT code (8 atoms): 133 s on 16 vCPUs (Intel Xeon).", "r²SCAN Fermi sheets at 0 K, with their orbits in a magnetic field, in our DFT code, 2 runs (8 atoms): 27 to 136 s each on 16 vCPUs (Intel Xeon).", "PBEsol Fermi sheets at 295 K, with their orbits in a magnetic field, in our DFT code (8 atoms): 104 s on 16 vCPUs (Intel Xeon).", "LAK Fermi sheets at 295 K, with their orbits in a magnetic field, in our DFT code (8 atoms): 71 s on 16 vCPUs (Intel Xeon).", "LAK Fermi sheets at 0 K, with their orbits in a magnetic field, in our DFT code (8 atoms): 76 s on 16 vCPUs (Intel Xeon).", "HSE06 Fermi sheets at 295 K, with their orbits in a magnetic field, in our DFT code (8 atoms): 100 s on 16 vCPUs (Intel Xeon).", "HSE06 Fermi sheets at 0 K, with their orbits in a magnetic field, in our DFT code (8 atoms): 60 s on 16 vCPUs (AMD EPYC).", "r²SCAN with spin–orbit coupling Fermi sheets at 295 K, with their orbits in a magnetic field, in our DFT code, in which at least one calculation stopped for want of memory: 249 s on 16 vCPUs (Intel Xeon).", "r²SCAN with spin–orbit coupling Fermi sheets at 295 K, with their orbits in a magnetic field, in our DFT code (8 atoms): 63 s on 16 vCPUs (AMD EPYC).", "r²SCAN with spin–orbit coupling Fermi sheets at 0 K, with their orbits in a magnetic field, in our DFT code (8 atoms): 76 s on 16 vCPUs (AMD EPYC).", "r²SCAN with spin–orbit coupling Fermi sheets at 295 K, for the sum over their triangles, in our DFT code (8 atoms): 157 s on 16 vCPUs (Intel Xeon)."]}